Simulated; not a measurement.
{"formula": "NbOF3", "space_group": "Cmcm", "property": "point defect", "of": {"defect": "Cl on O's site"}, "method": {"name": "HSE06 supercell at one k-point, with the atoms held where r²SCAN+rVV10 left them after a search in PBEsol, and corrected for its size", "program": "VASP 6.6.1, with our DFT code for the band gap and the permittivities, and pydefect 0.10.1 for the correction"}, "notes": ["Charges from +1 to −1 were calculated, in a supercell of 80 atoms whose images lie 11.1 Å apart. There, at one mean-value k-point, away from Γ, VASP relaxed ten defect structures with PBEsol, and then, with r²SCAN+rVV10, the best at each charge that the defect held. A relaxation stops, often at its first step in the second functional, once it is predicted to gain under 4 meV more in the first or 8 meV in the second, and that gain is counted. One that runs out of steps may have up to 50 meV left. The size correction (after Kumagai and Oba) uses a static permittivity of 5 to 161 by axis.", "Only the nearest neighbours are listed, so longer bonds may be left out.", "In such a compound of Nb, HSE06's gap may be too wide as well as too narrow, and the levels' depths err with it.", "The remaining notes are on the crystal's structure and ground state.", "In a wide-gap oxide of Ti, V, Nb, Ta, Mo or W, the gap in r²SCAN+rVV10 is typically 0 to 15% below the measured edge of absorption, by our tests."], "caution": "Some of these results are doubtful; see the notes after them.", "values": {"host_band_gap_eV": 4.04, "stable_charges": [1, 0], "further_charges_may_be_stable": true, "transition_levels": [{"charges": "+1/0", "above_valence_band_eV": null, "below_conduction_band_eV": null}]}, "structure": {"cell": {"a": 8.184, "b": 5.575, "c": 5.615}, "sites": [["Nb", "4c", 0, 0.2236, 0.25], ["O", "4a", 0, 0, 0], ["F", "4b", 0, 0.5, 0], ["F", "8g", 0.224, 0.2902, 0.25]], "relaxed_in": "r²SCAN+rVV10", "starting_structure": "a calculated one from the Open Quantum Materials Database"}, "ground_state": {"method": "r²SCAN+rVV10", "program": "our DFT code", "energy_above_hull_meV_per_atom": 0, "magnetic_order": "none"}, "notes_on_the_results": {"notes": ["VASP then ran HSE06 on three of the defect's structures and on the perfect cell, with the atoms held. Those are the states that were stable in r²SCAN or might become so, and the hybrid hasn't tested any other charge. The valence-band top is the perfect cell's highest level, moved by r²SCAN's step from its k-point to the true top, and the gap of 4.0 eV is HSE06's by our DFT code.", "As the Fermi level rises through the gap, the defect's charge goes from +1 to 0. (+1/0) isn't settled: at a charge of 0, the study in r²SCAN, with self-interaction taken out, traps its electron, and the hybrid binds it less than that study does, and by under 0.6 eV if at all, on a structure from that study. It isn't known whether the defect can turn negative.", "Counting from the valence-band top, the study from r²SCAN+rVV10's energies, in the same gap, has (+1/0) at 3.57 eV. That study's energy at a charge of 0 isn't plain r²SCAN's, whose self-interaction tends to spread a carrier. The trapped electron's energy is taken from its orbital, as calculated in the same structure without that carrier. Not all of that study's levels are settled.", "At a charge of +1, it has 2 Nb at 2.34 Å, 3 F at 2.65 to 2.69 Å and 1 O at 2.74 Å, where O had 2 Nb at 1.88 Å, 1 F at 2.79 Å and 1 O at 2.81 Å, and lies 0.7 Å off the site.", "With self-interaction taken out, the study in r²SCAN traps an electron 0.47 eV from the conduction-band bottom, at a charge of 0. Methods can differ by half an eV or more on such a carrier, even on one structure.", "At a charge of −1 the extra electrons spread widely from each of the search's usual starting structures that settled in PBEsol, whose conduction band lies too low. So three distorted starting structures were relaxed again at a k-point where that band lies 0.74 eV higher. None gave a settled structure with those electrons localised in the gap. A DX centre isn't ruled out.", "These further numbers aren't settled. A state at a charge of 0 isn't counted, since a carrier is bound less than in r²SCAN with its self-interaction taken out. If it is counted, then by HSE06's own states, at +1 and 0, (+1/0) lies 0.14 eV below the conduction-band bottom.", "No starting structure put a second electron into the first one's distortion, so a state with two may lie lower than any here, which would deepen its level or add one."], "on_the_method": {"known_error": "Twenty donors' levels were 0.13 eV from measured ones on average, but the eight deeper than 0.1 eV were 0.3 off and the worst 1.2."}}, "run_times": {"this_property": ["Our DFT code, r²SCAN single point, 2 runs (10 atoms): 5 s (72 k-points) and 8 s (300 k-points) on 4 vCPUs (AMD EPYC).", "Our DFT code, r²SCAN single point with band energies, 2 runs (10 atoms, 72 k-points): 7 s (bands at 4 k-points) and 9 s (bands at 92 k-points) on 4 vCPUs (AMD EPYC).", "Our DFT code, HSE06 single point (10 atoms, 48 k-points): 16 s on 16 vCPUs (AMD EPYC).", "Our DFT code, r²SCAN single point with band energies (10 atoms, 180 k-points, bands at 4 k-points): 6 s on 4 vCPUs (AMD EPYC).", "Our DFT code, r²SCAN DFPT Γ-point phonons, permittivity and Born charges with their ground state (10 atoms, 72 k-points, further k-points of its own for the field's response): 31 s on 16 vCPUs (AMD EPYC).", "pydefect, finite-size charge corrections, 13 runs: 2 to 5 s each on 4 vCPUs, summing to 36 s.", "Its runs, timed or not, include those on the perfect crystal, and the semilocal search for the defect's structures."]}}